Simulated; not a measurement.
{"formula": "Ca2Zn3Ga4Si", "space_group": "P-4m2", "property": "relaxed structure and formation energy", "method": {"name": "r²SCAN", "program": "dft", "known_error": "On alloys and other crystals with few anions or none in our tests, it missed measured formation enthalpies by 0.05 eV per atom and volumes by 1.5% on average. Its competing phases and elements may have used any of our builds. Put on one zero, their energies agreed within 0.13 meV per atom in nine of ten, but about one magnetic run in fifty ended in another state."}, "notes": ["A learned potential took the relaxation's first steps, and DFT finished it. No distortion of lower symmetry was looked for, except any that an order of spins or orbitals brings, so the crystal may be unstable against one.", "The hull is built from a list of measured and predicted phases of these elements, in the same method. Most of those were relaxed by a learned potential and then loosely by DFT, which in a few left the potential's cell as it was.", "The states at the Fermi level are averaged over about 0.1 eV.", "A label such as Zn1 counts that element's sites, in the structure's order.", "Our list of phases has no other structure of this formula, so none was compared."], "structure": {"cell": {"a": 4.119, "c": 10.972}, "sites": [["Ca", "2g", 0, 0.5, 0.2524], ["Zn", "1a", 0, 0, 0], ["Zn", "2g", 0, 0.5, 0.6384], ["Ga", "1c", 0.5, 0.5, 0.5], ["Ga", "1d", 0, 0, 0.5], ["Ga", "2g", 0, 0.5, 0.8612], ["Si", "1b", 0.5, 0.5, 0]], "relaxed_in": "r²SCAN", "before_relaxation": {"source": "a calculated one from the Alexandria database", "space_group": "P-4m2", "cell": {"a": 4.164, "c": 11.114}, "sites": [["Ca", "2g", 0, 0.5, 0.2463], ["Zn", "1a", 0, 0, 0], ["Zn", "2g", 0, 0.5, 0.6411], ["Ga", "1c", 0.5, 0.5, 0.5], ["Ga", "1d", 0, 0, 0.5], ["Ga", "2g", 0, 0.5, 0.8627], ["Si", "1b", 0.5, 0.5, 0]]}}, "values": {"formation_energy_eV_per_atom": -0.359, "energy_above_hull_meV_per_atom": 53, "cohesive_energy_eV_per_atom": 2.82, "band_gap_eV": 0.0, "states_at_fermi_level_per_eV_per_atom": 0.2, "unenhanced_sommerfeld_coefficient_mJ_per_K2_per_mol_of_atoms": 0.48, "density_g_per_cm3": 5.2, "volume_Å3_per_atom": 18.61, "magnetic_order": "none", "dimensions_of_bonding": 3, "is_polar": false, "nearest_neighbours_Å": {"Zn–Ga": 2.44, "Ga–Si": 2.56, "Ca–Zn": 3.15}, "neighbours": {"Ca": "6 Zn (4 at 3.15 and 2 at 3.45 Å), 8 Ga (4 at 3.17 and 4 at 3.41 Å) and 2 Si at 3.45 Å", "Zn1": "4 Ga at 2.56 Å, 4 Si at 2.91 Å and 4 Ca at 3.45 Å [distorted cuboctahedron]", "Zn2": "5 Ga (1 at 2.44 and 4 at 2.56 Å) and 4 Ca at 3.15 Å", "Ga1 and Ga2": "4 Zn at 2.56 Å, 4 Ga at 2.91 Å and 4 Ca at 3.41 Å [distorted cuboctahedron]", "Ga3": "3 Zn (1 at 2.44 and 2 at 2.56 Å), 2 Si at 2.56 Å and 4 Ca at 3.17 Å", "Si": "4 Ga at 2.56 Å, 4 Zn at 2.91 Å and 4 Ca at 3.45 Å [distorted cuboctahedron]"}, "lowest_mixture_of_other_formulas": [{"formula": "CaZnGa3", "space_group": "I-4m2", "share_of_atoms": 0.667, "formation_energy_eV_per_atom": -0.438, "structure_is_from": "Alexandria"}, {"formula": "Ca2Zn5Si3", "space_group": "P4mm", "share_of_atoms": 0.333, "formation_energy_eV_per_atom": -0.361, "structure_is_by_analogy": true}], "energy_above_that_mixture_meV_per_atom": 53}, "notes_on_the_results": {"notes": ["The formation energy is relative to fcc Ca, hcp Zn, α-Ga and diamond Si.", "No lower state came from starting with parallel spins."]}, "run_times": {"relaxation_and_ground_state": ["The learned potential PET-MAD, first guess at the structure, which DFT may not use (10 atoms): 11 s on 4 vCPUs (Intel Xeon).", "r²SCAN single point, 5 runs (10 atoms): from 10 s (196 k-points, light settings) to 32 s (432 k-points) on 4 vCPUs, summing to 1.9 min.", "r²SCAN relaxation (10 atoms, 196 k-points, 7 steps): 49 s on 4 vCPUs (Intel Xeon).", "r²SCAN single point with band energies (10 atoms, 256 k-points, bands at 115 k-points): 13 s on 16 vCPUs (AMD EPYC).", "Together these used 15 vCPU-minutes."]}}